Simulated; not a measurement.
{"formula": "Fe2Co", "space_group": "Cmcm", "property": "electric field gradients and quadrupole couplings", "method": {"name": "r²SCAN", "program": "dft", "known_error": "In our tests on 74 crystals, none a known magnet or with a U, 83 quadrupole couplings lay typically 10% from the measured ones, but small ones can be far off, and in four salts with nearly degenerate d orbitals Fe's Mössbauer splittings were mostly 1.6 to 3 times too large."}, "notes": ["The gradients are for atoms at rest. Vzz is the tensor's principal value of largest size. A coupling is the size of eQVzz/h, for the isotope's tabulated quadrupole moment Q (Stone, IAEA, INDC(NDS)-0833, 2021). A site's number counts its element's sites in the structure's order.", "The gradients are those of the magnetic state, whose order, uneven filling of the orbitals or slight distortion can give a site a gradient or an asymmetry that the structure's symmetry forbids. Where it makes a site's atoms differ, the largest is given. An NQR line leaves out the hyperfine field of that order, which would split it.", "The remaining notes are on the crystal's structure and ground state.", "r²SCAN can give a metal moments that are too large, or that the real one lacks, and can choose the wrong order."], "caution": "Some of these results are doubtful; see the notes after them.", "structure": {"cell": {"a": 2.832, "b": 12.143, "c": 4.01}, "sites": [["Fe", "4c", 0, 0.0824, 0.25], ["Fe", "4c", 0, 0.753, 0.25], ["Co", "4c", 0, 0.4173, 0.25]], "relaxed_in": "r²SCAN", "starting_structure": "a calculated one from the Alexandria database"}, "values": {"sites": {"Fe1": {"Vzz_1e21_V_per_m2": -0.74, "asymmetry": 0.54}, "Fe2": {"Vzz_1e21_V_per_m2": 1.94, "asymmetry": 0.41}, "Co": {"Vzz_1e21_V_per_m2": 0.26, "asymmetry": 0.09, "Vzz_axis": "along a", "isotope": "59Co", "quadrupole_coupling_size_MHz": 2.62, "highest_NQR_line_MHz": 0.561}}}, "ground_state": {"method": "r²SCAN", "program": "dft", "energy_above_hull_meV_per_atom": 0, "magnetic_order": "ferromagnetic"}, "notes_on_the_results": {"notes": ["By Löwdin's projections, Co's d orbitals hold 7.78 electrons, and dxy + dx²−y² − (dxz + dyz)/2 − dz² is 0.00, with z along the axis of Vzz. These counts move charge from anions to cations, so they compare only between sites with like neighbours, and to about 0.03 electron. A positive imbalance makes Vzz more positive, but uneven p orbitals, which aren't counted, often outweigh it.", "At Fe1 and Fe2, a coarser mesh of k-points may change the gradient by up to a quarter, or by 0.04 × 10²¹ V/m² where it is small."]}, "run_times": {"this_property": ["r²SCAN single point with electric field gradients, 2 runs (6 atoms, spin-polarised): 39 s (2,880 k-points) and 2.2 min (6,120 k-points) on 16 vCPUs.", "r²SCAN single point (6 atoms, 1,296 k-points, spin-polarised): 3.0 min on 4 vCPUs (Intel Xeon).", "Together these used 57 vCPU-minutes."]}}